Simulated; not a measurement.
{"formula": "Ag2BeGeSe4", "space_group": "I-4", "property": "point defect", "of": {"defect": "Ge on Se's site"}, "method": {"name": "HSE06 supercell at one k-point, with the atoms held where r²SCAN left them after a search in PBEsol, and corrected for its size", "program": "VASP 6.6.1, with our DFT code for the band gap and the permittivities, and pydefect 0.10.1 for the correction", "known_error": "This sort of defect wasn't checked systematically, but donors' levels deeper than 0.1 eV were 0.3 eV from measured ones on average, and anion vacancies' 0.5 eV."}, "notes": ["Charges from +4 to −2 were calculated, in a supercell of 48 atoms whose images lie 10.7 Å apart. There, at one mean-value k-point, away from Γ, VASP relaxed 22 defect structures with PBEsol, and then, with r²SCAN, the best at each charge that the defect held. A relaxation stops, often at its first step in the second functional, once it is predicted to gain under 4 meV more in the first or 8 meV in the second, and that gain is counted. One that runs out of steps may have up to 50 meV left. The size correction (after Kumagai and Oba) uses a static permittivity of 10.4 to 10.8 by axis.", "Only the nearest neighbours are listed, so longer bonds may be left out.", "The remaining notes are on the crystal's structure and ground state.", "r²SCAN puts Cu's and Ag's filled d levels too high, so such a compound's gap is typically 0.6 to 1.1 eV too narrow, and can close."], "values": {"host_band_gap_eV": 1.69}, "structure": {"cell": {"a": 5.937, "c": 10.444}, "sites": [["Ag", "2a", 0, 0, 0], ["Ag", "2c", 0, 0.5, 0.25], ["Be", "2b", 0, 0, 0.5], ["Ge", "2d", 0, 0.5, 0.75], ["Se", "8g", 0.2022, 0.2414, 0.6183]], "relaxed_in": "r²SCAN", "starting_structure": "a calculated one from the Alexandria database"}, "ground_state": {"method": "r²SCAN", "program": "our DFT code", "energy_above_hull_meV_per_atom": 8, "magnetic_order": "none"}, "notes_on_the_results": {"notes": ["VASP then ran HSE06 on five of the defect's structures and on the perfect cell, with the atoms held. Those are the states that were stable in r²SCAN or might become so, and the hybrid hasn't tested any other charge. The valence-band top is the perfect cell's highest level, moved by r²SCAN's step from its k-point to the true top, and the gap of 1.7 eV is HSE06's by our DFT code.", "As the Fermi level rises through the gap, the defect's charge goes from +1 to 0, then −1. (+1/0) lies 0.38 eV above the valence-band top and 1.32 eV below the conduction-band bottom. (0/−1) lies 1.20 eV above the valence-band top and 0.49 eV below the conduction-band bottom.", "Counting from the valence-band top, the study from r²SCAN's energies, in the same gap, has (+1/0) at 0.44 eV; (0/−1) at 1.14 eV. Not all of that study's levels are settled.", "At a charge of −1, with one unpaired electron and 45% of the atoms' spin on one Ge, it has 1 Be at 2.22 Å, 1 Ge at 2.40 Å and 2 Ag at 2.48 to 2.51 Å, where Se had 1 Be at 2.24 Å, 1 Ge at 2.39 Å and 2 Ag at 2.65 Å. At a charge of 0, it has 1 Be at 2.25 Å, 1 Ge at 2.44 Å and 2 Ag at 2.51 Å, where Se had 1 Be at 2.24 Å, 1 Ge at 2.39 Å and 2 Ag at 2.65 Å. At a charge of +1, with one unpaired electron and 34% of the atoms' spin on one Ge, it has 1 Be at 2.34 Å, 1 Ge at 2.49 Å and 2 Ag at 2.59 Å, where Se had 1 Be at 2.24 Å, 1 Ge at 2.39 Å and 2 Ag at 2.65 Å."]}, "run_times": {"this_property": ["Our DFT code, r²SCAN single point (8 atoms, 4×4×4 k-mesh): 5 s on 4 vCPUs (AMD EPYC 9R45).", "Our DFT code, HSE06 single point with band energies (8 atoms, 75 k-points, bands at 3 k-points): 54 s on 16 vCPUs (AMD EPYC).", "Our DFT code, r²SCAN single point with band energies (8 atoms, 5×5×5 k-mesh, bands at 4 k-points): 14 s on 4 vCPUs (AMD EPYC).", "Our DFT code, r²SCAN DFPT Γ-point phonons, permittivity and Born charges with their ground state (8 atoms, 128 k-points, 432-point k-mesh for the density and further k-points of its own for the field's response): 1.7 min on 16 vCPUs (Intel Xeon).", "pydefect, finite-size charge corrections, 28 runs: 1 to 3 s each on 4 vCPUs, summing to 58 s.", "Its runs, timed or not, include those on the perfect crystal, and the semilocal search for the defect's structures."]}}